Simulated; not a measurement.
{"formula": "MoO3", "space_group": "Pnma", "property": "a calculation that gave no result", "of": "the paramagnet's gap, local moments and mass enhancement, from its d electrons' repulsion", "method": {"name": "DFT+DMFT, starting from the crystal as relaxed in r²SCAN+rVV10", "program": "Quantum ESPRESSO 7.5", "settings": {"double_counting": "following", "kelvin": 600, "anion_u": true}, "in_general": "Dynamical mean-field theory solves open d shells' density–density repulsion by quantum Monte Carlo, without magnetic order, spin–orbit coupling or correlations between atoms. It starts from DFT, with a fixed U lowering anions' p levels. U is from linear response (±0.5 eV), and J 70% of the atom's. Gaps are mostly within 1 eV of measurement (Fe₂O₃'s is nearly doubled), γ within about threefold. Some Mott insulators stay metallic. Its bands are r²SCAN's, or PBEsol's if that loop fails, lets a d count run away or loses a high spin. In our tests its gaps on r²SCAN's and PBEsol's bands differed by up to about 0.8 eV, either way. On r²SCAN's its γ was lower in 9 of 10 metals, typically by 15%, and so further below measurement in 8. On r²SCAN's bands over a third of the high-spin oxides of Mn, Fe and Co didn't settle, and so got no values. On PBEsol's, the fluoride MnF₂'s gap is 2 to 4 eV too narrow. Quantum ESPRESSO gives the bands and U. TRIQS gives the orbitals and lattice sums, and w2dynamics the Monte Carlo, which TRIQS repeats. Our own scripts run the loop, fit the self-energy, and derive gaps, masses and γ."}, "notes": ["Its times may leave out other runs that it had begun."], "structure": {"cell": {"a": 13.766, "b": 3.677, "c": 3.907}, "sites": [["Mo", "4c", 0.105, 0.25, 0.0779], ["O", "4c", 0.0889, 0.25, 0.5205], ["O", "4c", 0.2256, 0.25, 0.0345], ["O", "4c", 0.4338, 0.25, 0.4999]], "relaxed_in": "r²SCAN+rVV10", "starting_structure": "a measured one from the Crystallography Open Database"}, "notes_on_the_results": {"notes": ["In PBEsol without spin, the d shell of Mo has under 0.25 states in the nearest 1.5 eV of the filled bands or of the empty ones. That is this method's cut-off, so it finds no open shell to correlate."]}, "run_times": {"this_calculation": ["Quantum ESPRESSO, PBEsol ground state with its orbital projections (16 atoms): 22 s on 16 vCPUs (AMD EPYC)."]}}